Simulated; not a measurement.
{"formula": "La2NiRhZn4", "space_group": "Amm2", "property": "orbital make-up of the electronic states", "method": {"name": "r²SCAN, with Löwdin's projections of the states", "program": "our DFT code", "known_error": "In our tests on 61 crystals, our DFT code and VASP agreed within 0.05 eV on a centre and 1 point on a share nine times in ten, but another choice of orbitals often changes a share by 10 to 60% of itself, and typically moves a centre by 0.1 eV, or by 0.3 for an early metal's d and 0.7 for a metal's p."}, "notes": ["Our DFT code projects the states on free atoms' orbitals, made orthogonal by Löwdin's method, and our own script averages over energy, so counts and shares are approximate.", "A shell's centre is the mean energy of the middle 80% of its filled states, over all its element's atoms, and its marks are the means around their 10% and 90% points. Its count includes its share of the bonds, so a formally empty shell has one too.", "In our tests against measurement (in arXiv:1505.05245 and arXiv:2007.11150), r²SCAN put the d states of Zn and Cd 1.6 to 3.2 eV too high.", "Energies are from the Fermi level, and states are counted down to −12 eV, or −17 for La 5d and Zn 3d. A shell may have gaps between its marks, so its centre is a mean and needn't be a level. Weight in a distant band can pull a mark far out, and the centre too.", "Densities of states are of both spins, and are converged to about 5%, except beside narrow peaks and in dips. Those at the Fermi level are averaged over about 0.1 eV, so beside a steep edge they take in its tail.", "The rest of the states lies in shells that aren't named, such as most elements' outer s, or in no orbital, as between the atoms. Most metals' empty p shells aren't projected on, so their neighbours' counts and shares take in part of that weight.", "The d shell of La is wide enough to take in part of the neighbours' states, so its weight in the filled states and at the Fermi level can be too high.", "The f shell of La is empty in the free atom, so its count is mixed in from other states, and its weight in the filled states and at the Fermi level depends much on the projection."], "values": {"filled_shells": {"La 5d": {"electrons_per_atom": 2.7, "centre_eV": -2.43, "lower_mark_eV": -5.7, "upper_mark_eV": -0.4}, "La 4f": {"electrons_per_atom": 0.2, "centre_eV": -1.58, "lower_mark_eV": -4.0, "upper_mark_eV": -0.2}, "Ni 3d": {"electrons_per_atom": 9.0, "centre_eV": -1.83, "lower_mark_eV": -2.7, "upper_mark_eV": -1.0}, "Rh 4d": {"electrons_per_atom": 8.6, "centre_eV": -2.46, "lower_mark_eV": -4.1, "upper_mark_eV": -1.2}, "Zn 3d": {"electrons_per_atom": 9.9, "centre_eV": -7.24, "lower_mark_eV": -7.5, "upper_mark_eV": -7.0}}, "states_at_the_fermi_level_per_eV_per_atom": 0.48, "mean_states_per_eV_per_atom_in_ranges_from_the_fermi_level": {"−1.5 to 0 eV": 0.65, "−0.3 to 0 eV": 0.47, "0 to 0.3 eV": 0.46, "0 to 1.5 eV": 0.49}, "shares_at_the_fermi_level_percent": {"La 5d": 37, "Ni 3d": 9, "Rh 4d": 8, "La 4f": 6, "Zn 3d": 1, "the rest": 39}, "states_at_the_fermi_level_per_eV_per_atom_of_its_element": {"La 5d": 0.71, "La 4f": 0.11, "Ni 3d": 0.34, "Rh 4d": 0.31, "Zn 3d": 0.009}}, "structure": {"cell": {"a": 7.584, "b": 4.081, "c": 9.837}, "sites": [["La", "2a", 0, 0, 0], ["La", "2b", 0.5, 0, 0.1142], ["Ni", "2a", 0, 0, 0.268], ["Rh", "2b", 0.5, 0, 0.8479], ["Zn", "4c", 0.1909, 0, 0.7179], ["Zn", "4c", 0.2919, 0, 0.3934]], "relaxed_in": "r²SCAN", "starting_structure": "a calculated one from the Open Quantum Materials Database"}, "ground_state": {"method": "r²SCAN", "program": "our DFT code", "energy_above_hull_meV_per_atom": 12, "magnetic_order": "none"}, "notes_on_the_results": {"notes": ["Within 1.5 eV of the Fermi level the density of states, per eV and atom and averaged over about 0.1 eV, is highest (1.17) at the lower end of that range. Within 1.5 eV of the Fermi level it is lowest (0.35) at +0.50 eV."]}, "run_times": {"this_property": ["Our DFT code, r²SCAN single point with density of states (8 atoms, 500 k-points, 2,601-point k-mesh for the density of states): 46 s on 16 vCPUs (AMD EPYC)."]}}